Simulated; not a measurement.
{"formula": "CaNiSn", "space_group": "Pnma", "property": "band gap", "method": {"name": "HSE06, without phonons or spin–orbit coupling", "program": "dft", "known_error": "In our tests HSE06 closed several narrow gaps, of up to 0.3 eV, and an optical one of 0.75 eV. A zero can also be false where the real crystal has a lower symmetry."}, "values": {"band_gap_eV": 0.0, "band_gap_with_spin_orbit_eV": null}, "structure": {"cell": {"a": 7.351, "b": 4.52, "c": 7.513}, "sites": [["Ca", "4c", 0.0176, 0.25, 0.1879], ["Ni", "4c", 0.3133, 0.25, 0.9077], ["Sn", "4c", 0.1769, 0.25, 0.5856]], "relaxed_in": "r²SCAN", "starting_structure": "a calculated one from the Open Quantum Materials Database"}, "ground_state": {"method": "r²SCAN", "program": "dft", "energy_above_hull_meV_per_atom": 4, "band_gap_eV": 0.0, "band_gap_with_spin_orbit_eV": 0.0, "magnetic_order": "none"}, "notes_on_the_results": {"notes": ["HSE06 with spin–orbit coupling wasn't run, since so plain a metal would have no gap with it either."]}, "run_times": {"this_property": ["HSE06 single point with band energies (12 atoms, 72 k-points, bands at 7 k-points): 41 s on 16 vCPUs (AMD EPYC)."]}}